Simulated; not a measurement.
{"formula": "Tl3Bi2ScS6", "space_group": "C2/m", "property": "refractive index and optical absorption", "method": {"name": "r²SCAN with spin–orbit coupling, by independent particles, with the shift that would give HSE06's gap without the coupling, and without excitons, local fields or phonons", "program": "dft", "known_error": "In our tests it missed 15 measured gaps of compounds of Tl, Pb or Bi by 0.4 eV on average, mostly too low, and eight refractive indices were 4% too high."}, "notes": ["Each transition is smeared by 0.1 eV, which limits how well an onset is placed.", "The remaining notes are on the crystal's structure and ground state.", "Without spin–orbit coupling, the gap in r²SCAN+rVV10 of a compound of Pb, Bi or Po can be far wider than the real one, as it is in PbTe and Bi₂Te₃.", "With spin–orbit coupling a gap in r²SCAN+rVV10 is usually too narrow, so it needn't be nearer the real one than the gap without."], "structure": {"cell": {"a": 6.933, "b": 11.977, "c": 7.717, "beta": 107.32}, "sites": [["Tl", "2a", 0, 0, 0], ["Tl", "4g", 0, 0.3299, 0], ["Bi", "4h", 0, 0.1666, 0.5], ["Sc", "2d", 0, 0.5, 0.5], ["S", "4i", 0.2568, 0, 0.7062], ["S", "8j", 0.2227, 0.3439, 0.7012]], "relaxed_in": "r²SCAN+rVV10", "starting_structure": "a calculated one from the Alexandria database"}, "values": {"refractive_index_at_long_wavelengths": 3.43, "electronic_permittivity": 11.8, "refractive_index_at_589_nm": 4.52, "refractive_index_at_589_nm_by_polarisation": {"along c": 4.44, "perpendicular to the bc plane": 4.54, "along b": 4.57}, "birefringence_at_long_wavelengths": 0.046, "birefringence_at_589_nm": 0.125, "abbe_number": null, "onset_of_direct_absorption_at_1_per_μm_eV": 1.67, "onset_above_band_gap_eV": 0.62, "onset_of_direct_absorption_at_10_per_μm_eV": 1.96, "direct_absorption_at_589_nm_per_μm": 18, "efficiency_of_an_ideal_solar_cell_0.5_μm_thick_by_direct_absorption_percent": 16.4}, "ground_state": {"method": "r²SCAN+rVV10", "program": "dft", "energy_above_hull_meV_per_atom": 4, "magnetic_order": "none"}, "notes_on_the_results": {"notes": ["Every transition is moved up by 0.28 eV, which without the coupling would make the least direct gap 1.83 eV, as in HSE06. The coupling narrows r²SCAN's least direct gap by 0.36 eV, to 1.19 eV, which the shift makes 1.47 eV. It narrows r²SCAN's band gap by 0.32 eV, and the same change turns the 1.37 eV in HSE06 into 1.05 eV.", "The polarisations' onsets lie close together: their spread, from where one reaches 1 per μm to where all do, is 0.05 eV.", "Up to 8 eV, the mean ε₂, smoothed by 0.1 eV, has a peak of 19 at 3.5 eV.", "Light of 589 nm lies above the direct gap, so the index there is the real part of a complex one, which we haven't tested and which can change fast with the wavelength. The mean index doesn't rise from 656 nm to 486, where it is 4.41 and 4.27, so it has no Abbe number.", "Sunlight (AM1.5G) offers 45.8 mA/cm² above the band gap of 1.05 eV, of which a film 500 nm thick on a mirror, with no reflection at its front, absorbs 24.2 by direct transitions. With only the radiative loss of a perfect absorber with that gap, a film's efficiency would be 16.4%. With so indirect a gap a real film also absorbs with a phonon's help, as silicon does, and could be far more efficient.", "Without the coupling, by the same functional and shift, absorption would reach 1 per μm at 2.13 eV, which is 0.76 eV above its band gap of 1.37 eV; the spread between polarisations would be 0.09 eV; at 589 nm the absorption would be 0.35 per μm and the index 3.90; a film's efficiency would be 12.0%."]}, "run_times": {"this_property": ["r²SCAN single point (12 atoms, 32 k-points): 7 s on 4 vCPUs (Intel Xeon).", "r²SCAN single point (12 atoms, 160 k-points): 5 s on 16 vCPUs (AMD EPYC).", "r²SCAN single point with band energies (12 atoms, 32 k-points, bands at 76 k-points): 11 s on 16 vCPUs (Intel Xeon).", "r²SCAN single point with band energies, 2 runs (12 atoms, 32 k-points): 16 s (bands at 10 k-points) and 23 s (bands at 28 k-points) on 4 vCPUs (Intel Xeon).", "HSE06 single point with band energies (12 atoms, 48 k-points, bands at 2 k-points): 45 s on 16 vCPUs (Intel Xeon).", "r²SCAN+SOC single point with band energies (12 atoms, 32 k-points, with a search for the band edges over many further k-points): 19 s on 16 vCPUs (Intel Xeon).", "r²SCAN+SOC single point with independent-particle optics (12 atoms, 135 k-points, 1,080-point k-mesh for the optics, 238 bands): 5.5 min on 16 vCPUs (AMD EPYC).", "r²SCAN single point with independent-particle optics (12 atoms, 135 k-points, 1,080-point k-mesh for the optics, 119 bands): 46 s on 16 vCPUs (AMD EPYC).", "r²SCAN single point with independent-particle optics (12 atoms, 63 k-points, 119 bands, k·p interpolation between the k-points): 1.8 min on 4 vCPUs (Intel Xeon).", "Together these used 2.2 vCPU-hours."]}}